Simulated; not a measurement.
{"formula": "FeV4S8", "space_group": "P6_3/mmc", "property": "relaxed structure and formation energy", "method": {"name": "r²SCAN", "program": "dft", "known_error": "On magnetic metals in our tests, it missed measured formation enthalpies by 0.08 eV per atom and volumes by 2% on average. Its competing phases and elements may have used any of our builds. Put on one zero, their energies agreed within 0.13 meV per atom in nine of ten, but about one magnetic run in fifty ended in another state."}, "notes": ["A learned potential took the relaxation's first steps, and DFT finished it. No distortion of lower symmetry was looked for, except any that an order of spins or orbitals brings, so the crystal may be unstable against one.", "The hull is built from a list of measured and predicted phases of these elements, in the same method. Most of those were relaxed by a learned potential and then loosely by DFT, which in a few left the potential's cell as it was.", "In our tests the cohesive energies of 22 transition metals missed by 0.4 eV per atom on average, and a compound carries its elements' errors in proportion.", "A label such as V1 counts that element's sites, in the structure's order.", "The formation energy is relative to ferromagnetic bcc Fe, bcc V and orthorhombic S₈.", "r²SCAN can give a metal moments that are too large, or that the real one lacks, and can choose the wrong order."], "caution": "Some of these results are doubtful; see the notes after them.", "structure": {"cell": {"a": 6.414, "c": 12.116}, "sites": [["Fe", "2a", 0, 0, 0], ["V", "2b", 0, 0, 0.25], ["V", "6h", 0.4938, 0.9876, 0.25], ["S", "4f", "1/3", "2/3", 0.1267], ["S", "12k", 0.1665, 0.333, 0.6296]], "relaxed_in": "r²SCAN", "before_relaxation": {"source": "a guess, made by putting other elements into another crystal's structure, and relaxing or resizing it with learned potentials", "space_group": "P6_3/mmc", "cell": {"a": 6.377, "c": 11.371}, "sites": [["Fe", "2a", 0, 0, 0], ["V", "2b", 0, 0, 0.25], ["V", "6h", 0.4902, 0.9804, 0.25], ["S", "4f", "1/3", "2/3", 0.1172], ["S", "12k", 0.1642, 0.3284, 0.6217]]}}, "values": {"formation_energy_eV_per_atom": -1.017, "energy_above_hull_meV_per_atom": 54, "cohesive_energy_eV_per_atom": 4.63, "band_gap_eV": 0.0, "states_at_fermi_level_per_eV_per_atom": 0.1, "unenhanced_sommerfeld_coefficient_mJ_per_K2_per_mol_of_atoms": 0.24, "density_g_per_cm3": 3.97, "volume_Å3_per_atom": 16.6, "magnetic_order": "antiferromagnetic", "kind_of_order_is_decided_in_this_method": true, "net_moment_μB_per_formula_unit": 0.0, "dimensions_of_bonding": 3, "is_polar": false, "nearest_neighbours_Å": {"V–S": 2.33, "Fe–S": 2.43}, "neighbours": {"Fe": "6 S at 2.43 Å and 2 V at 3.03 Å [FeS₆ octahedron, angles 83 to 97°]", "V1": "6 S at 2.36 Å, 2 Fe at 3.03 Å and 6 V at 3.21 Å [VS₆ trigonal prism]", "V2": "6 S (2 at 2.33 and 4 at 2.39 Å) and 6 V (2 at 3.09, 2 at 3.21 and 2 at 3.33 Å) [VS₆ trigonal prism]", "S1": "3 V at 2.33 Å", "S2": "3 V (1 at 2.36 and 2 at 2.39 Å) and 1 Fe at 2.43 Å"}, "lowest_mixture_of_other_formulas": [{"formula": "V5S8", "space_group": "C2/m", "share_of_atoms": 0.5, "formation_energy_eV_per_atom": -1.2, "structure_is_from": "the Materials Project"}, {"formula": "V3S4", "space_group": "C2/m", "share_of_atoms": 0.269, "formation_energy_eV_per_atom": -1.304, "structure_is_from": "the Materials Project"}, {"formula": "FeS2", "space_group": "Pnnm", "share_of_atoms": 0.231, "formation_energy_eV_per_atom": -0.518, "structure_is_from": "the Materials Project"}], "energy_above_that_mixture_meV_per_atom": 54}, "notes_on_the_results": {"notes": ["The states at the Fermi level are averaged over about 0.1 eV. Its bands overlap so little that this average may be what gives it most of them, so they and the Sommerfeld coefficient are only rough.", "Through its 6 S, Fe shares faces with 2 V, and corners with 12 V. Through its 6 S, V1 shares faces with 2 Fe, and edges with 6 V. Through its 6 S, V2 shares edges with 6 V, and corners with 4 Fe.", "Another structure of this formula, one built by analogy in space group P-1, lies 33 meV per atom below the crystal. That structure has a formation energy of −1.050 eV per atom and 17.3 Å³ per atom, and is listed with 13 atoms in its primitive cell. On its own mesh of k-points, that structure's gap is zero in r²SCAN (a full calculation may find another magnetic order, and a gap that differs by about 1 eV).", "The FeS₂ in the mixture lies 11 meV per atom below its usual form, which is in space group Pa-3 (COD 7700358).", "In its magnetic order, a distortion shifts atoms by up to 0.06 Å, which is averaged out in the structure that is given. Before that averaging, Fe has 6 S (2 at 2.41, 3 at 2.43 and 1 at 2.45 Å); 1/3 of V2 has 6 S at 2.31 to 2.39 Å and 2/3 has 6 S at 2.33 to 2.41 Å.", "Any gap is under 0.05 eV, as the valence and conduction bands touch or nearly do.", "Its bands, in r²SCAN, touch or overlap only slightly, and that functional can close a real gap."]}, "run_times": {"relaxation_and_ground_state": ["The learned potential PET-OMat, first guess at the structure, which DFT may not use (26 atoms): 7 s on 4 vCPUs (Intel Xeon).", "r²SCAN single point (26 atoms, 32 k-points, spin-polarised): 6.8 min on 4 vCPUs (AMD EPYC).", "r²SCAN single point, 19 runs (26 atoms, spin-polarised): from 29 s to 4.8 min (both of those: 144 k-points, light settings) on 16 vCPUs, summing to 32 min.", "r²SCAN relaxation, 10 runs (spin-polarised): from 32 s (26 atoms, 144 k-points, 7 steps) to 6.6 min (26 atoms, 243 k-points, 14 steps) on 16 vCPUs, summing to 31 min.", "r²SCAN single point (26 atoms, 144 k-points, light settings): 26 s on 4 vCPUs (AMD EPYC).", "r²SCAN single point, 85 runs (spin-polarised): from 7 s (26 atoms, 75 k-points, light settings) to 2.5 min (26 atoms, 144 k-points, light settings) on 16 vCPUs, summing to 74 min.", "r²SCAN relaxation, 2 runs (26 atoms, 144 k-points, spin-polarised): 2.9 min (6 steps) and 2.9 min (7 steps) on 16 vCPUs (AMD EPYC).", "r²SCAN single point with band energies, 3 runs (52 atoms, 108 k-points, spin-polarised): from 1.9 min (bands at 22 k-points) to 4.4 min (bands at 86 k-points) on 16 vCPUs (AMD EPYC), summing to 8.8 min.", "Together these used 41 vCPU-hours."]}}